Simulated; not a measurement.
{"formula": "ZrNb(PO4)3", "space_group": "R3c", "property": "piezoelectric response", "method": {"name": "r²SCAN, from the Berry phases and stresses of strained cells, the Born charges and the vibrations at Γ, at 0 K", "program": "dft", "known_error": "In our tests of r²SCAN on three crystals like wurtzite, d₃₃ was 2 to 20% from the measured one, and a soft crystal's coefficients, or those whose electrons' and atoms' parts largely cancel, can be much further off."}, "notes": ["The coefficients are the independent ones of one domain, in Voigt's notation, with x along a and y in the plane of a and b. e is for a held strain, and d for a free crystal. Both change sign in the inverted crystal.", "The remaining notes are on the crystal's structure and ground state.", "In a wide-gap oxide of Ti, V, Nb, Ta, Mo or W, the gap in r²SCAN is typically 0 to 15% below the measured edge of absorption, by our tests."], "caution": "Some of these results are doubtful; see the notes after them.", "structure": {"cell": {"a": 8.811, "c": 22.519}, "sites": [["Zr", "6a", 0, 0, -0.0022], ["Nb", "6a", 0, 0, 0.2159], ["P", "18b", 0.0584, 0.3805, 0.2749], ["O", "18b", 0.0201, 0.1954, 0.5537], ["O", "18b", 0.0463, 0.2002, 0.2653], ["O", "18b", 0.1418, 0.458, 0.6182], ["O", "18b", 0.1755, 0.4663, 0.3299]], "relaxed_in": "r²SCAN", "starting_structure": "a calculated one from the Materials Project"}, "values": {"largest_longitudinal_e_C_per_m2": 0.09, "largest_longitudinal_d_pC_per_N": null, "largest_shear_d_pC_per_N": 2.7, "size_of_hydrostatic_d_pC_per_N": 0.3, "largest_longitudinal_g_mV_m_per_N": null, "largest_thickness_coupling_k2_percent": 0.0, "largest_shear_thickness_coupling_k2_percent": 0.1, "largest_clamped_film_e31f_C_per_m2": 0.13, "largest_harvesting_figure_GPa": 0.17, "e_C_per_m2": {"e15": 0.01, "e22": 0.06, "e31": 0.11, "e33": 0.0}, "d_pC_per_N": null, "elastic_constants_GPa": {"C11": 212, "C12": 109, "C13": 87.7, "C33": 76.1, "C44": 52.1, "C14": -13.7}}, "ground_state": {"method": "r²SCAN", "program": "dft", "energy_above_hull_meV_per_atom": 0, "magnetic_order": "none"}, "notes_on_the_results": {"notes": ["Strain coefficients, for a free crystal, as calculated but too unsure to count: d₁₅ = −0.1, d₂₂ = 0.6, d₃₁ = 0.9 and d₃₃ = −2.2 pC/N.", "The longitudinal e is largest in size along (x, y, z) = (0.00, 0.92, 0.40), at +0.09 C/m². Of that, −0.02 comes from the electrons with the atoms held, and +0.11 from the atoms' shifts, to which the vibration at 976 cm⁻¹ (72% O and 28% P, by kinetic energy) gives +0.16.", "A plate's most nearly longitudinal thickness vibration has a coupling k² of under 0.1%, however the plate is cut. A shear thickness vibration's k² is up to 0.1%, with the normal along (x, y, z) = (0.00, 0.65, 0.76). Its motion is along (x, y, z) = (0.00, −0.55, 0.84), with an e of 0.04 C/m² in size and a stiffness at zero field of 17.5 GPa. The static permittivity along that normal is 10.4.", "In a film that its substrate holds in the plane, the transverse coefficient e₃₁,f, which is the charge on its faces for a stretch in the plane, is up to 0.13 C/m² in size, with the film's normal along (x, y, z) = (0.00, −0.42, 0.91). With that normal, e₃₁,f is +0.13 C/m² for a stretch along (x, y, z) = (1.00, 0.00, 0.00), against +0.06 for one across that. Of the +0.13, +0.12 comes from the electrons with the atoms held, and +0.01 from the atoms' shifts. The harvesting figure e₃₁,f²/ε is up to 0.17 GPa, with the normal along (x, y, z) = (0.00, −0.41, 0.91), where the film's relative permittivity is 10.3.", "The strain coefficients d are too unsure to count one by one, since together they would change by more than a quarter with C₁₁, C₂₂, … C₆₆ each 1 GPa stiffer and the vibrations stiffer by their likely error. Most of that change comes from the vibrations, the lowest of which is at 46 cm⁻¹. So stiffened, the largest longitudinal d would be 1.6 pC/N and a plate's largest voltage coefficient g would be 17.8 mV m/N. The largest shear coefficient is less sensitive, and is 2.7 pC/N in size, with the field along (x, y, z) = (0.00, 0.62, 0.79). The hydrostatic coefficient, which is the polarisation that an equal pressure on all sides gives, is less sensitive, and is 0.3 pC/N in size. For a field along the polar axis, in whichever sense gives the larger result, the least of the three principal strain coefficients is −0.9 pC/N.", "Those oversensitive figures came out as follows: the largest longitudinal d 2.2 pC/N and a plate's largest g 24.1 mV m/N."]}, "run_times": {"this_property": ["r²SCAN DFPT Γ-point phonons, permittivity and Born charges with their ground state (34 atoms, 25 k-points, further k-points of its own for the field's response): 1.9 min on 16 vCPUs (AMD EPYC).", "r²SCAN single point with Berry-phase polarisation, 5 runs (34 atoms, 3×3×3 k-mesh): 25 to 40 s each on 4 vCPUs (AMD EPYC), summing to 2.8 min.", "Together these used 41 vCPU-minutes."]}}